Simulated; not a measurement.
{"series": "H₂ through sheets with two chalcogen vacancies, one in each face and as close as they can be", "what_changes": "the sheet", "about": "These values are gathered from the members' own records, and the series may have further members that aren't given here. A pair of members is compared in the methods that have both. The methods disagree on it if two put it in opposite orders, each by more than any stated margin, and it's otherwise too close to tell if one is within that margin. Signs are counted likewise. A percentage is null where the mean size is within the margin. Agreement between methods doesn't show that they're right.", "quantities": [{"quantity": "the highest saddle on the lowest way through that was found, over the free gas and the empty sheet (negative where it's no barrier to a molecule that comes from the gas), in eV", "methods_and_checks": ["Plane-wave PAW DFT in VASP 6.6.1, on a neutral, free-standing sheet. r²SCAN+rVV10 (in TaS₂ and NbS₂, rev-vdW-DF2) relaxed the minima and paths, which the learned potential PET-MAD-S 1.6 proposed, and the other functionals are single points at its structures. Energies are static, with no zero-point terms. This kind missed four of its five marks against measurements, in r²SCAN+rVV10, one of them only for want of two rates. The barriers out of bilayer silica's cage for Ar, Kr and Xe are 1% under, 11% over and 22% over those that we infer from release temperatures on Ru (Zhong et al., Adv. Funct. Mater. 29, 1806583), so their rise from Ar to Xe is 57% too steep. Ten wells on graphene are 19% deeper in all than values scaled from graphite's, and neon's twice as deep. Three wells' heights are within 4%. Of twelve measured limits on rates through perfect sheets, ten are met, and for two we have no rate. We found no measured barrier for a known vacancy, boundary or hole, so those are unchecked. The search can miss a lower path or minimum. Eight random cases were searched again, harder and from another seed: seven gave the same within 2 meV, and one a top 16% higher. In cells 1.8 times as large, three cases on graphene and h-BN had tops and wells within 7%. The other functionals are at the main one's lattice constant, so part of their spread is strain. In graphene and h-BN, RPBE gains about 0.8 eV for each Å by which the sheet's bonds lengthen in all, which can be most of a low barrier, and rev-vdW-DF2 a third of that. On the chalcogenides that turns the relaxations' noise into up to 0.01 eV, or all of helium's well. "], "members": [{"member": "monolayer 1H-MoS₂", "note": "The gas bonds to the opening on its way, so it may stay there, and block it or react further, instead of passing. On the way one of the gas's own bonds stretches to 2.1 Å, and then forms again. The search met a minimum in which the gas has broken, 0.73 eV under the free gas in r²SCAN+rVV10, which includes any change in the sheet's own form.", "r²SCAN+rVV10": 0.86, "HSE06+D3(BJ)": 0.75, "rev-vdW-DF2": 0.88, "RPBE+D3(0)": 0.89}, {"member": "monolayer 1H-WSe₂", "note": "The gas bonds to the opening on its way, so it may stay there, and block it or react further, instead of passing. On the way one of the gas's own bonds stretches to 2.1 Å, and then forms again. The search met a minimum in which the gas has broken, 0.45 eV under the free gas in r²SCAN+rVV10, which includes any change in the sheet's own form.", "r²SCAN+rVV10": 1.06, "HSE06+D3(BJ)": 0.94, "rev-vdW-DF2": 1.06, "RPBE+D3(0)": 1.02}, {"member": "monolayer 1H-WS₂", "note": "There is no barrier to give, as the learned potential found no way on which the gas came through whole and left the sheet's atoms in their places. DFT didn't test that. The search met a minimum in which the gas has broken, 0.39 eV under the free gas in r²SCAN+rVV10, which includes any change in the sheet's own form. The barrier to that wasn't calculated."}], "agreement": {"margin": 0.05, "all methods": {"on_each_member's_sign": {"agree": 2, "disagree": 0}, "on_each_pair's_order": {"agree": 1, "disagree": 0}}, "HSE06+D3(BJ) against r²SCAN+rVV10": {"on_each_member's_sign": {"agree": 2, "disagree": 0}, "on_each_pair's_order": {"agree": 1, "disagree": 0}, "mean_difference": -0.115, "mean_absolute_difference_as_percent_of_the_mean_size": 12.0, "mean_absolute_difference_in_changes_between_members_as_percent_of_their_mean_size": 5.0}, "rev-vdW-DF2 against r²SCAN+rVV10": {"on_each_member's_sign": {"agree": 2, "disagree": 0}, "on_each_pair's_order": {"agree": 1, "disagree": 0}, "mean_difference": 0.01, "mean_absolute_difference_as_percent_of_the_mean_size": 1.0, "mean_absolute_difference_in_changes_between_members_as_percent_of_their_mean_size": 10.0}, "RPBE+D3(0) against r²SCAN+rVV10": {"on_each_member's_sign": {"agree": 2, "disagree": 0}, "on_each_pair's_order": {"agree": 1, "disagree": 0}, "mean_difference": -0.005, "mean_absolute_difference_as_percent_of_the_mean_size": 3.6, "mean_absolute_difference_in_changes_between_members_as_percent_of_their_mean_size": 35.0}}}, {"quantity": "the lowest unbonded minimum that was found at the opening before any hump of the way through, from above, over the free gas and the empty sheet (negative where it binds), in eV", "methods_and_checks": ["Plane-wave PAW DFT in VASP 6.6.1, on a neutral, free-standing sheet. r²SCAN+rVV10 (in TaS₂ and NbS₂, rev-vdW-DF2) relaxed the minima and paths, which the learned potential PET-MAD-S 1.6 proposed, and the other functionals are single points at its structures. Energies are static, with no zero-point terms. This kind missed four of its five marks against measurements, in r²SCAN+rVV10, one of them only for want of two rates. The barriers out of bilayer silica's cage for Ar, Kr and Xe are 1% under, 11% over and 22% over those that we infer from release temperatures on Ru (Zhong et al., Adv. Funct. Mater. 29, 1806583), so their rise from Ar to Xe is 57% too steep. Ten wells on graphene are 19% deeper in all than values scaled from graphite's, and neon's twice as deep. Three wells' heights are within 4%. Of twelve measured limits on rates through perfect sheets, ten are met, and for two we have no rate. We found no measured barrier for a known vacancy, boundary or hole, so those are unchecked. The search can miss a lower path or minimum. Eight random cases were searched again, harder and from another seed: seven gave the same within 2 meV, and one a top 16% higher. In cells 1.8 times as large, three cases on graphene and h-BN had tops and wells within 7%. The other functionals are at the main one's lattice constant, so part of their spread is strain. In graphene and h-BN, RPBE gains about 0.8 eV for each Å by which the sheet's bonds lengthen in all, which can be most of a low barrier, and rev-vdW-DF2 a third of that. On the chalcogenides that turns the relaxations' noise into up to 0.01 eV, or all of helium's well. "], "members": [{"member": "monolayer 1H-MoS₂", "r²SCAN+rVV10": -0.064, "HSE06+D3(BJ)": -0.107, "rev-vdW-DF2": -0.069, "RPBE+D3(0)": -0.084}, {"member": "monolayer 1H-WSe₂", "r²SCAN+rVV10": -0.076, "HSE06+D3(BJ)": -0.115, "rev-vdW-DF2": -0.088, "RPBE+D3(0)": -0.118}, {"member": "monolayer 1H-WS₂", "r²SCAN+rVV10": -0.067, "HSE06+D3(BJ)": -0.102, "rev-vdW-DF2": -0.078, "RPBE+D3(0)": -0.102}], "agreement": {"margin": 0.02, "all methods": {"on_each_member's_sign": {"agree": 3, "disagree": 0}, "on_each_pair's_order": {"agree": 0, "disagree": 0, "too_close_to_tell": 3}}, "HSE06+D3(BJ) against r²SCAN+rVV10": {"on_each_member's_sign": {"agree": 3, "disagree": 0}, "on_each_pair's_order": {"agree": 0, "disagree": 0, "too_close_to_tell": 3}, "mean_difference": -0.039, "mean_absolute_difference_as_percent_of_the_mean_size": 56.5, "mean_absolute_difference_in_changes_between_members_as_percent_of_their_mean_size": null}, "rev-vdW-DF2 against r²SCAN+rVV10": {"on_each_member's_sign": {"agree": 3, "disagree": 0}, "on_each_pair's_order": {"agree": 0, "disagree": 0, "too_close_to_tell": 3}, "mean_difference": -0.00933, "mean_absolute_difference_as_percent_of_the_mean_size": 13.5, "mean_absolute_difference_in_changes_between_members_as_percent_of_their_mean_size": null}, "RPBE+D3(0) against r²SCAN+rVV10": {"on_each_member's_sign": {"agree": 3, "disagree": 0}, "on_each_pair's_order": {"agree": 0, "disagree": 0, "too_close_to_tell": 3}, "mean_difference": -0.0323, "mean_absolute_difference_as_percent_of_the_mean_size": 46.9, "mean_absolute_difference_in_changes_between_members_as_percent_of_their_mean_size": null}}}]}